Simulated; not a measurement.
{"formula": "Hg3Se2Cl2", "space_group": "I2_13", "property": "point defect", "of": {"defect": "Se vacancy"}, "method": {"name": "HSE06 supercell at one k-point, with the atoms held where r²SCAN+rVV10 left them after a search in PBEsol, and corrected for its size", "program": "VASP 6.6.1, with our DFT code for the band gap and the permittivities, and pydefect 0.10.1 for the correction", "known_error": "Seven anion vacancies' levels were 0.5 eV from measured ones on average."}, "notes": ["Charges from +2 to −2 were calculated, in a supercell of 56 atoms whose images lie 12.8 Å apart. There, at one mean-value k-point, away from Γ, VASP relaxed 14 defect structures with PBEsol, and then, with r²SCAN+rVV10, the best at each charge that the defect held. A relaxation stops, often at its first step in the second functional, once it is predicted to gain under 4 meV more in the first or 8 meV in the second, and that gain is counted. One that runs out of steps may have up to 50 meV left. The size correction (after Kumagai and Oba) uses a static permittivity of 14.2.", "The remaining notes are on the crystal's structure and ground state.", "The gap in r²SCAN+rVV10 is typically 20 to 30% too narrow, by our tests."], "caution": "Some of these results are doubtful; see the notes after them.", "structure": {"cell": {"a": 9.058}, "sites": [["Hg", "12b", 0.3084, 0, 0.25], ["Se", "8a", 0.2768, 0.2768, 0.2768], ["Cl", "8a", 0.0189, 0.0189, 0.0189]], "relaxed_in": "r²SCAN+rVV10", "starting_structure": "a measured one from the Crystallography Open Database"}, "values": {"host_band_gap_eV": 2.89, "stable_charges": [2, 0, -2], "transition_levels": [{"charges": "+2/0", "above_valence_band_eV": 1.69, "below_conduction_band_eV": 1.2}, {"charges": "0/-2", "above_valence_band_eV": 2.69, "below_conduction_band_eV": 0.2}]}, "ground_state": {"method": "r²SCAN+rVV10", "program": "our DFT code", "energy_above_hull_meV_per_atom": 0, "magnetic_order": "none"}, "notes_on_the_results": {"notes": ["VASP then ran HSE06 on six of the defect's structures and on the perfect cell, with the atoms held. Those are the states that were stable in r²SCAN or might become so, and the hybrid hasn't tested any other charge. The valence-band top is the perfect cell's highest level, moved by r²SCAN's step from its k-point to the true top, and the gap of 2.9 eV is HSE06's by our DFT code. These values leave out spin–orbit coupling, which narrows the ground state's gap by 0.02 eV.", "As the Fermi level rises through the gap, the defect's charge goes from +2 to 0, then −2. (+2/0) lies 1.69 eV above the valence-band top and 1.20 eV below the conduction-band bottom. It takes more than one electron at once (negative U), and there the charge +1 lies 0.94 eV higher. (0/−2) lies 2.69 eV above the valence-band top and 0.20 eV below the conduction-band bottom. It takes more than one electron at once (negative U), and there the charge −1 lies 0.12 eV higher.", "Counting from the valence-band top, the study from r²SCAN+rVV10's energies, in the same gap, has (+2/0) at 1.52 eV; (0/−2) at 2.51 eV.", "At a charge of +2, one Cl atom nearby moves 3.5 Å, into the empty site, and then has 3 Hg at 2.64 to 2.67 Å. At a charge of 0, its 3 nearest Hg (at first 2.54 Å away) move about 0.35 Å inwards. At a charge of −2, its 3 nearest Hg (at first 2.54 Å away) move by 0.2 to 0.8 Å inwards.", "That near the conduction-band bottom, and at so high a charge, (0/−2) may not lie in the gap at all, given the error of the correction for the cell's size.", "At a charge of +2 it has in effect become Cl on Se's site beside a vacancy of Cl. No barrier to that change was calculated, so a plain vacancy may persist, with other levels. Only the nearest neighbours are listed, so longer bonds may be left out.", "HSE06 often makes so wide a gap too narrow, by a few tenths of an eV or, in the widest, by over 2 eV, so levels may lie further from one edge or both than is given, and one just inside the true gap may be missed."]}, "run_times": {"this_property": ["Our DFT code, r²SCAN single point, 2 runs (14 atoms): 10 s (3×3×3 k-mesh) and 23 s (5×5×5 k-mesh) on 4 vCPUs (Intel Xeon).", "Our DFT code, r²SCAN single point with band energies, 2 runs (14 atoms, 3×3×3 k-mesh): 20 s (bands at 9 k-points) and 23 s (bands at 22 k-points) on 4 vCPUs (Intel Xeon).", "Our DFT code, HSE06 single point with band energies (14 atoms, 3×3×3 k-mesh, bands at 1 k-point): 30 s on 16 vCPUs (AMD EPYC).", "Our DFT code, r²SCAN single point with band energies (14 atoms, 4×4×4 k-mesh, bands at 4 k-points): 19 s on 4 vCPUs (Intel Xeon).", "Our DFT code, r²SCAN DFPT Γ-point phonons, permittivity and Born charges with their ground state (14 atoms, 4×4×4 k-mesh, further k-points of its own for the field's response): 45 s on 16 vCPUs (AMD EPYC).", "pydefect, finite-size charge corrections, 23 runs: 2 to 3 s each on 4 vCPUs, summing to 50 s.", "Its runs, timed or not, include those on the perfect crystal, and the semilocal search for the defect's structures."]}}